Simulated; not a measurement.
{"formula": "Y2Ni4Ga3Si", "space_group": "P-4m2", "property": "Bader charges", "method": {"name": "r²SCAN, with Bader's analysis of the density", "program": "our DFT code", "known_error": "In our tests on over 100 crystals, our DFT code's and VASP's mean charges of an element differed by 0.01 e in the median, and by about 0.3 e at most, in perchlorates, where our DFT code's match a calculation with all the electrons."}, "notes": ["Sites are numbered by element in the order of the structure's list, and are given only where an element's atoms differ by 0.05 e or more.", "A Bader charge is not an oxidation state: in a salt it's usually smaller, and in an alloy it also counts how the atoms share the space.", "Our own script averages the atoms' charges, and gives any maximum of the density on a bond between two like atoms of a non-metal or metalloid to those atoms.", "Electrons between the atoms, as in an electride, count as an atom's unless the density has a maximum there."], "caution": "The crystal's structure or ground state is in some doubt; see the notes after the results.", "values": {"mean_charges_e": {"Y": 1.75, "Ni": -0.72, "Ga": -0.16, "Si": -0.16}, "charges_of_unlike_sites_e": {"Ni1": -0.52, "Ni2": -0.52, "Ni3": -0.91, "Ga1": 0.05, "Ga2": -0.26}, "mean_basin_volumes_Å3": {"Y": 15.0, "Ni": 15.7, "Ga": 15.9, "Si": 16.0}}, "structure": {"cell": {"a": 4.018, "c": 9.71}, "sites": [["Y", "2g", 0, 0.5, 0.2539], ["Ni", "1a", 0, 0, 0], ["Ni", "1b", 0.5, 0.5, 0], ["Ni", "2g", 0, 0.5, 0.6247], ["Ga", "1c", 0.5, 0.5, 0.5], ["Ga", "2g", 0, 0.5, 0.8688], ["Si", "1d", 0, 0, 0.5]], "relaxed_in": "r²SCAN", "starting_structure": "a calculated one from the Alexandria database"}, "ground_state": {"method": "r²SCAN", "program": "our DFT code", "energy_above_hull_meV_per_atom": 48, "magnetic_order": "ferromagnetic", "kind_of_order_is_decided_in_this_method": false}, "notes_on_the_results": {"notes": ["The remaining notes are on the crystal's structure and ground state.", "The magnetic order is undecided, since the lowest states are too close to rank with confidence. DFT often gives a metal weak moments that the real one lacks, so this one's may not be real."]}, "run_times": {"this_property": ["Our DFT code, r²SCAN single point with Bader charges (10 atoms, 576 k-points, spin-polarised): 43 s on 16 vCPUs (AMD EPYC)."]}}